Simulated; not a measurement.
{"formula": "Mg2In", "space_group": "P-62m", "property": "relaxed structure and formation energy", "method": {"name": "r²SCAN", "program": "dft", "known_error": "On alloys and other crystals with few anions or none in our tests, it missed measured formation enthalpies by 0.05 eV per atom and volumes by 1.5% on average."}, "notes": ["A learned potential took the relaxation's first steps, and DFT finished it. No distortion of lower symmetry was looked for, except any that an order of spins or orbitals brings, so the crystal may be unstable against one.", "The hull is built from a list of measured and predicted phases of these elements, in the same method. Most of those were relaxed by a learned potential and then loosely by DFT, which in a few left the potential's cell as it was.", "The states at the Fermi level are averaged over about 0.1 eV.", "A label such as Mg1 counts that element's sites, in the structure's order.", "The formation energy is relative to hcp Mg and tetragonal In.", "The relaxed crystal is itself among the listed phases, one from the Materials Project."], "values": {"formation_energy_eV_per_atom": -0.13, "energy_above_hull_meV_per_atom": 0, "cohesive_energy_eV_per_atom": 2.07, "band_gap_eV": 0.0, "states_at_fermi_level_per_eV_per_atom": 0.32, "unenhanced_sommerfeld_coefficient_mJ_per_K2_per_mol_of_atoms": 0.76, "density_g_per_cm3": 4.0, "volume_Å3_per_atom": 22.63, "magnetic_order": "none", "dimensions_of_bonding": 3, "is_polar": false, "nearest_neighbours_Å": {"Mg–In": 2.95}, "neighbours": {"Mg1": "5 In (1 at 3.07 and 4 at 3.14 Å) and 8 Mg (4 at 3.28, 2 at 3.29 and 2 at 3.41 Å)", "Mg2": "4 In (2 at 2.95 and 2 at 2.97 Å) and 8 Mg (4 at 3.28, 2 at 3.29 and 2 at 3.41 Å) [anticuboctahedron]", "In1": "9 Mg (6 at 2.97 and 3 at 3.07 Å) and 2 In at 3.41 Å", "In2": "9 Mg (3 at 2.95 and 6 at 3.14 Å) and 2 In at 3.41 Å"}, "lowest_mixture_of_other_formulas": [{"formula": "Mg5In2", "space_group": "Ibam", "share_of_atoms": 0.778, "formation_energy_eV_per_atom": -0.119, "structure_is_from": "the Materials Project"}, {"formula": "MgIn", "space_group": "P4/mmm", "share_of_atoms": 0.222, "formation_energy_eV_per_atom": -0.136, "structure_is_from": "the Materials Project"}], "energy_above_that_mixture_meV_per_atom": -7}, "measured": ["Measured: band gap 0 eV (a metal, no gap)."], "structure": {"cell": {"a": 8.309, "c": 3.406}, "sites": [["Mg", "3f", 0.3693, 0, 0], ["Mg", "3g", 0.7076, 0, 0.5], ["In", "1a", 0, 0, 0], ["In", "2d", "1/3", "2/3", 0.5]], "relaxed_in": "r²SCAN", "before_relaxation": {"source": "a calculated one from the Materials Project", "space_group": "P-62m", "cell": {"a": 8.359, "c": 3.347}, "sites": [["Mg", "3f", 0.3679, 0, 0], ["Mg", "3g", 0.7041, 0, 0.5], ["In", "1a", 0, 0, 0], ["In", "2d", "1/3", "2/3", 0.5]]}}, "notes_on_the_results": {"notes": ["Another structure of this formula, one built by analogy with a form of Ca₂In, in space group Pnma, lies 13 meV per atom above the crystal.", "No lower state came from starting with parallel or opposed spins."]}, "run_times": {"relaxation_and_ground_state": ["r²SCAN single point, 8 runs (9 atoms): from 11 s (250 k-points, light settings) to 73 s (250 k-points, spin-polarised, light settings) on 4 vCPUs, summing to 5.0 min.", "r²SCAN single point, 3 runs (18 atoms, spin-polarised, light settings): from 24 s (5×5×5 k-mesh) to 36 s (180 k-points) on 16 vCPUs, summing to 86 s.", "r²SCAN relaxation (9 atoms, 275 k-points, 6 steps): 96 s on 4 vCPUs (AMD EPYC).", "r²SCAN relaxation (9 atoms, 540 k-points, 4 steps): 15 s on 16 vCPUs (AMD EPYC).", "r²SCAN single point with band energies (9 atoms, 300 k-points, bands at 118 k-points): 20 s on 16 vCPUs (AMD EPYC).", "Together these used 59 vCPU-minutes."]}}